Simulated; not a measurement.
{"formula": "Li2PuZr2S6", "space_group": "C2/m", "property": "band gap", "method": {"name": "HSE06, without phonons or spin–orbit coupling", "program": "dft", "known_error": "In our tests HSE06 left no gap in two magnets that are measured to have one of about 1 eV or more."}, "notes": ["The calculation keeps the crystal's symmetry, so it could miss a gap that needs orbitals or charges to order, or atoms to pair.", "The remaining notes are on the crystal's structure and ground state.", "A partly filled 5f shell has several states in r²SCAN, and a calculation can end in one that is up to 0.1 eV per atom above the lowest, with another gap and another ranking of the magnetic orders. In our tests, r²SCAN's volumes for metals with moments on plutonium ran from 6% too small to 10% too large.", "The ground state's moments on plutonium are the spins alone, without the orbital moments that spin–orbit coupling brings. The real moments on plutonium, and their order, may be quite different, and in many such metals they vanish.", "DFT can miss strong correlation in the 5f bands of plutonium, so the real states at the Fermi level may be quite different.", "r²SCAN can give a metal moments that are too large, or that the real one lacks, and can choose the wrong order."], "structure": {"cell": {"a": 6.511, "b": 11.504, "c": 6.537, "beta": 109.96}, "sites": [["Li", "4g", 0, 0.1679, 0], ["Pu", "2c", 0, 0, 0.5], ["Zr", "4h", 0, 0.3357, 0.5], ["S", "4i", 0.2679, 0, 0.2541], ["S", "8j", 0.2468, 0.3205, 0.2585]], "relaxed_in": "r²SCAN", "starting_structure": "a calculated one from the Alexandria database"}, "values": {"band_gap_eV": 0.0}, "ground_state": {"method": "r²SCAN", "program": "dft", "energy_above_hull_meV_per_atom": 46, "band_gap_eV": 0.0, "band_gap_with_spin_orbit_eV": 0.0, "magnetic_order": "antiferromagnetic"}, "run_times": {"this_property": ["HSE06 single point with band energies, 4 runs (22 atoms, 32 k-points, bands at 3 k-points, spin-polarised): 9.2 to 22 min each on 32 vCPUs (Intel Xeon), summing to 57 min.", "PBEsol+U single point, 3 runs (22 atoms, 9 k-points, spin-polarised): 16 to 29 s each on 4 vCPUs (Intel Xeon), summing to 70 s.", "PBEsol+U search for the lowest filling of the orbitals (22 atoms, 9 k-points, spin-polarised, light settings): 60 s on 4 vCPUs (Intel Xeon).", "Together these used 31 vCPU-hours."]}}